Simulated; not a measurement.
{"formula": "Al2O3", "space_group": "Ia-3", "property": "spin–orbit splittings at the band edges", "method": {"name": "r²SCAN with spin–orbit coupling", "program": "dft", "known_error": "In our tests on 11 semiconductors with no atom heavier than tellurium, r²SCAN's split-off energies were typically 5% under the measured ones (in Carrier and Wei, arXiv:cond-mat/0403409), while its gaps are usually too narrow, and its spin splittings have had only one test against measurement (Sakano et al., arXiv:1205.3005)."}, "notes": ["The bands, and so the gap, were made self-consistent with spin–orbit coupling, with no atom moved.", "The crystal has an inversion, which with time reversal keeps every level twofold, so no band's spins are split.", "Coordinates of k are in the reciprocal axes of the conventional cell.", "The remaining notes are on the crystal's structure and ground state.", "The gap in r²SCAN is typically 20 to 30% too narrow, by our tests."], "values": {"r²SCAN_gap_without_the_coupling_eV": 6.31, "r²SCAN_gap_with_the_coupling_eV": 6.31, "valence_top_at": "near k = (0.46, 0.37, 0)", "conduction_bottom_at": "Γ", "valence_spin_splitting_meV": 0, "valence_spin_splitting_coefficient_α_eV_Å": 0, "conduction_spin_splitting_meV": 0, "conduction_spin_splitting_coefficient_α_eV_Å": 0}, "measured": ["Measured on Al2O3 (α, R-3c): band gap 8.8 eV (300 K).", "Measured on Al2O3 (α, R-3c): band gap 8.8 eV (direct).", "Measured on Al2O3 (R-3c): band gap 9.0 eV."], "structure": {"cell": {"a": 8.886}, "sites": [["Al", "8a", 0, 0, 0], ["Al", "24d", 0.2877, 0, 0.25], ["O", "48e", 0.0903, 0.1391, 0.6361]], "relaxed_in": "r²SCAN", "starting_structure": "a calculated one from the Alexandria database"}, "ground_state": {"method": "r²SCAN", "program": "dft", "energy_above_hull_meV_per_atom": 40, "magnetic_order": "none"}, "notes_on_the_results": {"notes": ["Without the coupling, neither edge is a threefold level that lies clear of the other bands, so no split-off energy is given.", "The remaining notes are on the crystal's structure and ground state.", "The crystal lies 40 meV per atom above another structure of this formula, a measured one (COD 2300448) in space group R-3c."]}, "run_times": {"this_property": ["r²SCAN+SOC single point with band energies (40 atoms, 3×3×3 k-mesh, with a search for the band edges over many further k-points): 13 s on 16 vCPUs (AMD EPYC)."]}}